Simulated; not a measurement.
{"formula": "YAgSi", "space_group": "P-62m", "property": "electric field gradients and quadrupole couplings", "method": {"name": "r²SCAN", "program": "dft", "known_error": "In our tests on 74 crystals, 83 quadrupole couplings of various elements lay typically 10% from the measured ones, and within 25% four times in five, though small ones can be far off."}, "notes": ["The gradients are for atoms at rest. Vzz is the tensor's principal value of largest size. A site's number counts its element's sites in the structure's order."], "caution": "Some of these results are doubtful; see the notes after them.", "values": {"sites": {"Y": {"Vzz_1e21_V_per_m2": 3.49, "asymmetry": 0.52}, "Ag": {"Vzz_1e21_V_per_m2": -1.53, "asymmetry": 0.02, "Vzz_axis": "at right angles to c"}, "Si1": {"Vzz_1e21_V_per_m2": 1.95, "asymmetry": 0.0}, "Si2": {"Vzz_1e21_V_per_m2": -2.8, "asymmetry": 0.0}}}, "structure": {"cell": {"a": 7.042, "c": 4.19}, "sites": [["Y", "3f", 0.4173, 0, 0], ["Ag", "3g", 0.7504, 0, 0.5], ["Si", "1a", 0, 0, 0], ["Si", "2d", "1/3", "2/3", 0.5]], "relaxed_in": "r²SCAN", "starting_structure": "a calculated one from the Materials Project"}, "ground_state": {"method": "r²SCAN", "program": "dft", "energy_above_hull_meV_per_atom": 0, "magnetic_order": "none"}, "notes_on_the_results": {"notes": ["By Löwdin's projections, Ag's d orbitals hold 9.73 electrons, and dxy + dx²−y² − (dxz + dyz)/2 − dz² is 0.00, with z along the axis of Vzz. These counts move charge from anions to cations, so they compare only between sites with like neighbours, and to about 0.03 electron. A positive imbalance makes Vzz more positive, but uneven p orbitals, which aren't counted, often outweigh it.", "At Y, Si1 and Si2, a coarser mesh of k-points may change the gradient by up to a quarter, or by 0.04 × 10²¹ V/m² where it is small."]}, "run_times": {"this_property": ["r²SCAN single point with electric field gradients (9 atoms, 2,880 k-points): 11 s on 16 vCPUs (AMD EPYC).", "r²SCAN single point with electric field gradients (9 atoms, 1,215 k-points): 14 s on 4 vCPUs (AMD EPYC).", "r²SCAN single point (9 atoms, 588 k-points): 11 s on 4 vCPUs (AMD EPYC).", "Together these used 4.6 vCPU-minutes."]}}